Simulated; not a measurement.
{"material": "Zn(0001) on Ti-ended CaTiO₃(010) (orthorhombic perovskite structure)", "family": "metal films on oxides and halides", "design": {"metal": "Zn(0001)", "substrate": "CaTiO3(010):Ti"}, "interface": "Zn(0001) on Ti-ended CaTiO₃(010) (orthorhombic perovskite structure)", "metal_structure": "hcp", "model": "A clean film on a clean face, at 0 K. It is strained to a common cell with at least six of its atoms to a layer, and never to a smaller one or a multiple of that, even where the two lattices match, so it usually meets the face at many different sites. The work of adhesion is the work to part them, or twice the metal's surface energy if that is less. The contact angle follows from it by the Young–Dupré equation.", "method": "r²SCAN+rVV10 with PAW at 450 eV, in the DFT code. The learned potential PET-MAD searched for the face's reconstruction and the film's placing, and DFT relaxed the lowest that it found, with the ceramic's lower half held and the film's outer layers rigid. There is no dipole correction. The metal's surface energy is for the film's own strain, by r²SCAN+rVV10, with its own PAW datasets and a smooth cutoff centred on 360 eV. The crystal was strained in the plane as the film is, and its planes' spacing was relaxed. A slab of eight such planes, with one cell in the plane and so no room to reconstruct, was relaxed along its normal, and counted from that crystal. Left free, its planes had moved sideways by under 0.5 Å. With no strain that method gives 0.58 J/m², against 0.58 at 450 eV in the DFT code. Each material's crystal, the ceramic's surface energy and an insulator's band edges were calculated once beforehand, and aren't among this design's timed runs. The crystals and edges are from the DFT code, and a surface energy whose method isn't given above is from the DFT code.", "check_against_measurements": {"summary": "The work of adhesion was compared with published wetting, mostly read at second hand (Harding 1970, Ogino 1973, Li 1992, Gladkikh 2015, and others). Nearly all is of liquid drops, whose works were divided by 0.78, the median ratio of the liquids' measured tensions to the calculated surface energies. On 46 pairs, changes were 0.73 J/m² off, against 0.84 for predicting none, but changes of substrate alone were no better than predicting none, and Fe, Co and Ni on silica came out about 1 J/m² too low. So the least change is supported only for a change of metal. A single contact angle, fitted to all pairs, does better, at 0.60. Pairs that reacted in the laboratory were left out, though some are allowed here, such as Ti on MgO. The angle was not scored, and the height and the barrier are unchecked. Three pairs that were found later, on Y₂O₃ and BaTiO₃, were missed by 0.4 to 0.6 J/m², and leave those figures nearly as they are. Only 16 of the listed crystals were compared, so the rest are unchecked, as are films of Sb, Bi and compounds.", "properties": {"work of adhesion": {"bar": "missed, with an error in a change of 0.73 J/m² where at most 0.45 was allowed, and 73% of signs right where 80% were needed", "least_change_taken_as_resolved": "0.8 J/m²"}}, "failed": {"a work of adhesion's change between two substrates": "an error in a change of 0.68 J/m², against a bar of 0.45 and 0.60 for predicting no change"}}, "warnings": ["This face's ending names its highest atoms, or an ionic crystal's highest cation, which needn't make up its whole outer plane.", "A barrier below about 1 eV may be no barrier at all, since r²SCAN's Fermi level stops near its own conduction edge, which lies up to 0.8 eV below HSE06's.", "There is no Hubbard U, and no spin unless the metal is a magnet, so electrons that pass to the oxide's cations are poorly described."], "caution": "Some of these results are doubtful; see the notes after them.", "work_of_adhesion_J_per_m2": 0.72, "work_to_part_J_per_m2": 0.72, "work_to_part_before_sides_relax_J_per_m2": 1.06, "work_to_part_by_PET_MAD_J_per_m2": 0.43, "given_back_as_sides_relax_J_per_m2": {"film": 0.17, "ceramic": 0.17}, "contact_angle_degrees": 88, "metal_surface_energy_J_per_m2": 0.69, "ceramic_surface_energy_mean_of_both_faces_J_per_m2": 1.47, "first_layer_above_highest_ceramic_atom_angstrom": 2.35, "first_layer_to_nearest_ceramic_atom": {"Zn–Ca": {"least_angstrom": 4.07, "mean_angstrom": 4.79, "film_atoms": 14, "film_atoms_near_the_least": 4, "near_means_within_angstrom": 0.35}, "Zn–O": {"least_angstrom": 2.09, "mean_angstrom": 2.84, "film_atoms": 14, "film_atoms_near_the_least": 5, "near_means_within_angstrom": 0.35}, "Zn–Ti": {"least_angstrom": 3.04, "mean_angstrom": 3.2, "film_atoms": 14, "film_atoms_near_the_least": 12, "near_means_within_angstrom": 0.35}}, "in_the_top_angstrom_of_a_cell_of_the_bare_face": "4 O and 2 Ti", "area_angstrom2": 87.2, "film_principal_strains": [0.0679, -0.0166], "angle_as_laid_between_film_shortest_in_plane_bond_and_face_shortest_repeat_degrees": 0.0, "k_mesh": [5, 2, 1], "electron_barrier_with_HSE06_edges_eV": 0.34, "ceramic_HSE06_gap_on_its_mesh_eV": 3.94, "barrier_range_over_the_middle_atoms_eV": 0.18, "barrier_definition": "The bulk's HSE06 conduction edge, lined up on the electrostatic potential at the slab's middle atoms, less the slab's r²SCAN+rVV10 Fermi level. The range is the span of those atoms' line-ups. That span is between single sites of a thin, relaxed slab, and isn't the mean's error. In 173 test designs the innermost atoms alone moved the mean by at most about 0.25 eV.", "bulk_HSE06_and_r2SCAN_edges_seconds_on_16_CPUs": 83, "crystals": ["CaTiO₃ is indexed in Pnma, with a = 5.435 Å, b = 7.608 Å, c = 5.350 Å, as DFT relaxed it. It started from the Crystallography Open Database's entry 1567488, which PET-MAD relaxed first."], "structure_relaxed_by_PET_MAD": {"cell_angstrom": [[5.35, 0.0, 0.0], [0.0, 16.304, 0.0], [0.0, 0.0, 34.236]], "elements": ["Ca", "Ca", "Ca", "Ca", "Ca", "Ca", "O", "O", "O", "O", "O", "O", "O", "O", "O", "O", "O", "O", "Ti", "Ti", "Ti", "Ti", "Ti", "Ti", "O", "O", "O", "O", "O", "O", "Ca", "Ca", "Ca", "Ca", "Ca", "Ca", "O", "O", "O", "O", "O", "O", "O", "O", "O", "O", "O", "O", "Ti", "Ti", "Ti", "Ti", "Ti", "Ti", "O", "O", "O", "O", "O", "O", "Ca", "Ca", "Ca", "Ca", "Ca", "Ca", "O", "O", "O", "O", "O", "O", "O", "O", "O", "O", "O", "O", "Ti", "Ti", "Ti", "Ti", "Ti", "Ti", "O", "O", "O", "O", "O", "O", "Ca", "Ca", "Ca", "Ca", "Ca", "Ca", "O", "O", "O", "O", "O", "O", "O", "O", "O", "O", "O", "O", "Ti", "Ti", "Ti", "Ti", "Ti", "Ti", "O", "O", "O", "O", "O", "O", "Zn", "Zn", "Zn", "Zn", "Zn", "Zn", "Zn", "Zn", "Zn", "Zn", "Zn", "Zn", "Zn", "Zn", "Zn", "Zn", "Zn", "Zn", "Zn", "Zn", "Zn", "Zn", "Zn", "Zn", "Zn", "Zn", "Zn", "Zn", "Zn", "Zn", "Zn", "Zn", "Zn", "Zn", "Zn", "Zn", "Zn", "Zn", "Zn", "Zn", "Zn", "Zn", "Zn", "Zn", "Zn", "Zn", "Zn", "Zn", "Zn", "Zn", "Zn", "Zn", "Zn", "Zn", "Zn", "Zn"], "positions_angstrom": [[2.761, 0.269, 5.69], [2.761, 5.704, 5.69], [2.761, 11.138, 5.69], [5.267, 2.986, 5.691], [5.267, 8.421, 5.691], [5.267, 13.856, 5.691], [3.022, 2.584, 5.5], [3.022, 8.019, 5.5], [3.022, 13.454, 5.5], [5.006, 5.302, 5.5], [5.006, 10.736, 5.5], [5.006, 16.171, 5.5], [1.599, 4.331, 7.121], [1.599, 9.766, 7.121], [1.599, 15.2, 7.121], [1.079, 1.613, 7.121], [1.079, 7.048, 7.121], [1.079, 12.483, 7.121], [2.675, 2.772, 7.351], [2.675, 8.206, 7.351], [2.675, 13.641, 7.351], [0.002, 0.054, 7.351], [0.002, 5.489, 7.351], [0.002, 10.924, 7.351], [3.757, 1.084, 7.67], [3.757, 6.518, 7.67], [3.757, 11.953, 7.67], [4.271, 3.801, 7.67], [4.271, 9.235, 7.67], [4.271, 14.67, 7.67], [2.71, 5.206, 9.345], [2.71, 10.64, 9.345], [2.71, 16.075, 9.345], [5.316, 2.488, 9.345], [5.316, 7.923, 9.345], [5.316, 13.358, 9.345], [2.278, 2.814, 9.313], [2.278, 8.249, 9.313], [2.278, 13.683, 9.313], [0.398, 0.097, 9.313], [0.398, 5.531, 9.313], [0.398, 10.966, 9.313], [4.232, 3.857, 10.911], [4.232, 9.291, 10.911], [4.232, 14.726, 10.911], [3.794, 1.139, 10.911], [3.794, 6.574, 10.911], [3.794, 12.009, 10.911], [0.005, 16.288, 11.201], [0.005, 5.419, 11.201], [0.005, 10.854, 11.201], [2.67, 2.702, 11.201], [2.67, 8.137, 11.201], [2.67, 13.571, 11.201], [1.117, 1.579, 11.523], [1.117, 7.013, 11.523], [1.117, 12.448, 11.523], [1.558, 4.296, 11.523], [1.558, 9.731, 11.523], [1.558, 15.165, 11.523], [2.62, 0.219, 13.123], [2.614, 5.655, 13.129], [2.623, 11.089, 13.121], [0.053, 2.936, 13.123], [0.057, 8.367, 13.131], [0.06, 13.809, 13.128], [3.095, 2.606, 13.158], [3.093, 8.032, 13.166], [3.101, 13.473, 13.156], [4.927, 5.327, 13.164], [4.935, 10.755, 13.161], [4.933, 16.193, 13.158], [1.541, 4.268, 14.741], [1.56, 9.708, 14.738], [1.558, 15.141, 14.748], [1.13, 1.554, 14.731], [1.123, 6.987, 14.77], [1.141, 12.422, 14.738], [2.682, 2.744, 14.998], [2.691, 8.181, 15.013], [2.697, 13.614, 14.998], [5.33, 0.032, 15.003], [5.319, 5.454, 15.009], [5.338, 10.891, 15.002], [3.809, 1.145, 15.387], [3.801, 6.576, 15.409], [3.826, 12.013, 15.391], [4.207, 3.858, 15.391], [4.235, 9.294, 15.388], [4.231, 14.731, 15.383], [2.739, 5.208, 17.03], [2.778, 10.638, 17.005], [2.764, 16.07, 16.996], [5.254, 2.511, 17.031], [5.27, 7.906, 17.011], [5.288, 13.356, 16.994], [2.217, 2.813, 16.985], [2.242, 8.301, 16.987], [2.252, 13.682, 16.972], [0.449, 0.117, 16.971], [0.412, 5.476, 16.988], [0.469, 10.982, 16.99], [4.134, 3.951, 18.586], [4.254, 9.393, 18.558], [4.224, 14.81, 18.536], [3.814, 1.221, 18.538], [3.83, 6.672, 18.559], [3.844, 12.091, 18.552], [0.073, 16.19, 18.763], [0.034, 5.332, 18.789], [0.063, 10.768, 18.777], [2.614, 2.596, 18.773], [2.581, 8.02, 18.793], [2.644, 13.487, 18.77], [1.052, 1.622, 19.202], [1.105, 7.05, 19.075], [1.086, 12.57, 19.189], [1.512, 4.294, 19.212], [1.67, 9.873, 19.241], [1.645, 15.251, 19.14], [6.547, 24.805, 21.875], [3.903, 24.781, 21.801], [5.356, 22.496, 21.893], [6.885, 20.404, 21.29], [2.737, 22.547, 21.849], [4.214, 20.133, 21.696], [5.907, 17.902, 21.219], [7.41, 15.442, 21.16], [3.299, 17.715, 21.709], [4.723, 15.459, 21.765], [6.107, 13.0, 21.207], [3.447, 13.073, 21.776], [4.929, 27.116, 21.914], [2.516, 26.954, 20.919], [5.113, 25.679, 24.102], [2.448, 25.707, 24.05], [4.014, 23.291, 24.146], [5.558, 20.897, 24.097], [6.698, 23.27, 24.13], [2.866, 20.908, 24.048], [4.344, 18.624, 24.089], [5.899, 16.353, 24.059], [6.979, 18.668, 23.572], [3.184, 16.328, 24.024], [4.683, 14.044, 24.051], [7.319, 14.06, 23.816], [3.555, 28.036, 24.116], [6.276, 28.035, 23.969], [6.567, 24.836, 26.366], [3.892, 24.836, 26.366], [5.421, 22.507, 26.366], [6.949, 20.177, 26.366], [2.745, 22.507, 26.366], [4.274, 20.177, 26.366], [5.803, 17.848, 26.366], [7.332, 15.519, 26.366], [3.128, 17.848, 26.366], [4.656, 15.519, 26.366], [6.185, 13.19, 26.366], [3.51, 13.19, 26.366], [5.038, 27.165, 26.366], [2.363, 27.165, 26.366], [5.166, 25.612, 28.736], [2.491, 25.612, 28.736], [4.019, 23.283, 28.736], [5.548, 20.954, 28.736], [6.695, 23.283, 28.736], [2.873, 20.954, 28.736], [4.402, 18.625, 28.736], [5.93, 16.296, 28.736], [7.077, 18.625, 28.736], [3.255, 16.296, 28.736], [4.784, 13.966, 28.736], [7.459, 13.966, 28.736], [3.637, 27.941, 28.736], [6.312, 27.941, 28.736]]}, "structure_relaxed_by_DFT": {"cell_angstrom": [[5.35, 0.0, 0.0], [0.0, 16.304, 0.0], [0.0, 0.0, 34.236]], "elements": ["Ca", "Ca", "Ca", "Ca", "Ca", "Ca", "O", "O", "O", "O", "O", "O", "O", "O", "O", "O", "O", "O", "Ti", "Ti", "Ti", "Ti", "Ti", "Ti", "O", "O", "O", "O", "O", "O", "Ca", "Ca", "Ca", "Ca", "Ca", "Ca", "O", "O", "O", "O", "O", "O", "O", "O", "O", "O", "O", "O", "Ti", "Ti", "Ti", "Ti", "Ti", "Ti", "O", "O", "O", "O", "O", "O", "Ca", "Ca", "Ca", "Ca", "Ca", "Ca", "O", "O", "O", "O", "O", "O", "O", "O", "O", "O", "O", "O", "Ti", "Ti", "Ti", "Ti", "Ti", "Ti", "O", "O", "O", "O", "O", "O", "Ca", "Ca", "Ca", "Ca", "Ca", "Ca", "O", "O", "O", "O", "O", "O", "O", "O", "O", "O", "O", "O", "Ti", "Ti", "Ti", "Ti", "Ti", "Ti", "O", "O", "O", "O", "O", "O", "Zn", "Zn", "Zn", "Zn", "Zn", "Zn", "Zn", "Zn", "Zn", "Zn", "Zn", "Zn", "Zn", "Zn", "Zn", "Zn", "Zn", "Zn", "Zn", "Zn", "Zn", "Zn", "Zn", "Zn", "Zn", "Zn", "Zn", "Zn", "Zn", "Zn", "Zn", "Zn", "Zn", "Zn", "Zn", "Zn", "Zn", "Zn", "Zn", "Zn", "Zn", "Zn", "Zn", "Zn", "Zn", "Zn", "Zn", "Zn", "Zn", "Zn", "Zn", "Zn", "Zn", "Zn", "Zn", "Zn"], "positions_angstrom": [[2.761, 0.269, 5.69], [2.761, 5.704, 5.69], [2.761, 11.138, 5.69], [5.267, 2.986, 5.691], [5.267, 8.421, 5.691], [5.267, 13.856, 5.691], [3.022, 2.584, 5.5], [3.022, 8.019, 5.5], [3.022, 13.454, 5.5], [5.006, 5.302, 5.5], [5.006, 10.736, 5.5], [5.006, 16.171, 5.5], [1.599, 4.331, 7.121], [1.599, 9.766, 7.121], [1.599, 15.2, 7.121], [1.079, 1.613, 7.121], [1.079, 7.048, 7.121], [1.079, 12.483, 7.121], [2.675, 2.772, 7.351], [2.675, 8.206, 7.351], [2.675, 13.641, 7.351], [0.002, 0.054, 7.351], [0.002, 5.489, 7.351], [0.002, 10.924, 7.351], [3.757, 1.084, 7.67], [3.757, 6.518, 7.67], [3.757, 11.953, 7.67], [4.271, 3.801, 7.67], [4.271, 9.235, 7.67], [4.271, 14.67, 7.67], [2.71, 5.206, 9.345], [2.71, 10.64, 9.345], [2.71, 16.075, 9.345], [5.316, 2.488, 9.345], [5.316, 7.923, 9.345], [5.316, 13.358, 9.345], [2.278, 2.814, 9.313], [2.278, 8.249, 9.313], [2.278, 13.683, 9.313], [0.398, 0.097, 9.313], [0.398, 5.531, 9.313], [0.398, 10.966, 9.313], [4.232, 3.857, 10.911], [4.232, 9.291, 10.911], [4.232, 14.726, 10.911], [3.794, 1.139, 10.911], [3.794, 6.574, 10.911], [3.794, 12.009, 10.911], [0.005, 16.288, 11.201], [0.005, 5.419, 11.201], [0.005, 10.854, 11.201], [2.67, 2.702, 11.201], [2.67, 8.137, 11.201], [2.67, 13.571, 11.201], [1.117, 1.579, 11.523], [1.117, 7.013, 11.523], [1.117, 12.448, 11.523], [1.558, 4.296, 11.523], [1.558, 9.731, 11.523], [1.558, 15.165, 11.523], [2.623, 0.229, 13.126], [2.617, 5.662, 13.135], [2.628, 11.096, 13.125], [0.056, 2.944, 13.128], [0.06, 8.376, 13.139], [0.063, 13.816, 13.132], [3.096, 2.621, 13.141], [3.094, 8.044, 13.148], [3.104, 13.485, 13.136], [4.931, 5.338, 13.148], [4.94, 10.767, 13.142], [4.935, 16.206, 13.137], [1.543, 4.281, 14.727], [1.564, 9.721, 14.721], [1.56, 15.156, 14.725], [1.134, 1.568, 14.715], [1.126, 7.0, 14.76], [1.143, 12.437, 14.721], [2.686, 2.747, 15.001], [2.697, 8.183, 15.014], [2.702, 13.615, 14.995], [5.345, 0.035, 14.998], [5.333, 5.455, 15.009], [5.354, 10.895, 15.002], [3.809, 1.154, 15.368], [3.802, 6.581, 15.392], [3.823, 12.021, 15.37], [4.214, 3.866, 15.376], [4.246, 9.299, 15.369], [4.239, 14.738, 15.363], [2.746, 5.225, 17.031], [2.789, 10.65, 17.002], [2.769, 16.085, 16.979], [5.26, 2.525, 17.025], [5.288, 7.912, 17.0], [5.3, 13.368, 16.986], [2.226, 2.822, 16.975], [2.256, 8.308, 16.971], [2.259, 13.701, 16.951], [0.454, 0.124, 16.95], [0.419, 5.48, 16.98], [0.477, 10.995, 16.967], [4.137, 3.966, 18.584], [4.266, 9.406, 18.534], [4.217, 14.829, 18.516], [3.821, 1.236, 18.524], [3.856, 6.692, 18.54], [3.861, 12.116, 18.527], [0.078, 16.219, 18.747], [0.042, 5.348, 18.79], [0.08, 10.785, 18.766], [2.613, 2.609, 18.77], [2.608, 8.052, 18.782], [2.664, 13.512, 18.747], [1.051, 1.622, 19.171], [1.142, 7.048, 19.056], [1.1, 12.582, 19.149], [1.512, 4.288, 19.203], [1.682, 9.884, 19.204], [1.633, 15.26, 19.133], [6.509, 24.764, 21.817], [3.852, 24.789, 21.753], [5.353, 22.467, 21.822], [6.906, 20.304, 21.314], [2.726, 22.52, 21.75], [4.244, 20.125, 21.618], [5.891, 17.863, 21.264], [7.362, 15.454, 21.177], [3.196, 17.771, 21.69], [4.667, 15.461, 21.696], [6.133, 12.991, 21.185], [3.438, 13.082, 21.733], [4.946, 27.108, 21.818], [2.36, 26.97, 21.048], [5.127, 25.643, 24.011], [2.456, 25.662, 23.968], [3.998, 23.268, 24.035], [5.527, 20.894, 24.002], [6.682, 23.256, 24.02], [2.845, 20.9, 23.904], [4.354, 18.59, 23.964], [5.905, 16.291, 23.943], [6.998, 18.605, 23.865], [3.205, 16.276, 23.912], [4.752, 13.976, 23.928], [7.388, 13.994, 23.895], [3.6, 27.974, 24.001], [6.316, 27.983, 23.905], [6.54, 24.829, 26.238], [3.865, 24.829, 26.238], [5.394, 22.5, 26.238], [6.922, 20.171, 26.238], [2.718, 22.5, 26.238], [4.247, 20.171, 26.238], [5.776, 17.842, 26.238], [7.305, 15.512, 26.238], [3.101, 17.842, 26.238], [4.629, 15.512, 26.238], [6.158, 13.183, 26.238], [3.483, 13.183, 26.238], [5.012, 27.158, 26.238], [2.336, 27.158, 26.238], [5.139, 25.606, 28.609], [2.464, 25.606, 28.609], [3.992, 23.276, 28.609], [5.521, 20.947, 28.609], [6.668, 23.276, 28.609], [2.846, 20.947, 28.609], [4.375, 18.618, 28.609], [5.903, 16.289, 28.609], [7.05, 18.618, 28.609], [3.228, 16.289, 28.609], [4.757, 13.96, 28.609], [7.432, 13.96, 28.609], [3.61, 27.935, 28.609], [6.286, 27.935, 28.609]]}, "notes_on_the_results": {"warnings": ["To fit the cell, the film's area is enlarged by over 5%. The metal's surface energy is that strained film's. The comparison with measurements used unstrained ones, so it doesn't test this one.", "The work to part, the contact angle and any cap on the work of adhesion are the strained film's too. A thick film or a drop would shed the strain, and its values would need a less strained cell."]}, "run_times": ["search of a film's placings with PET-MAD (176 atoms): 256 s on 16 vCPUs (AMD EPYC).", "r²SCAN+rVV10 relaxation of a slab, 5 runs (56 to 176 atoms): 121 to 1,106 s each on 16 vCPUs (AMD EPYC).", "r²SCAN+rVV10 levels of a slab (176 atoms): 169 s on 16 vCPUs (AMD EPYC).", "r²SCAN+rVV10 relaxation of a metal's crystal and slab, 4 runs (2 atoms): 11 to 43 s each on 16 vCPUs (AMD EPYC, Intel Xeon)."]}